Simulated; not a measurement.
{"formula": "Bi2Cu2ScO4Te2", "space_group": "I4/mmm", "property": "relaxed structure and formation energy", "method": {"name": "r²SCAN+rVV10", "program": "dft", "known_error": "On layered crystals in our tests, it missed measured formation enthalpies by 0.08 eV per atom and volumes by 1.9% on average. Its competing phases and elements may have used any of our builds. Put on one zero, their energies agreed within 0.13 meV per atom in nine of ten, but about one magnetic run in fifty ended in another state."}, "notes": ["A learned potential took the relaxation's first steps, and DFT finished it. No distortion of lower symmetry was looked for, except any that an order of spins or orbitals brings, so the crystal may be unstable against one.", "The values with spin–orbit coupling rest on a further run, with no atom moved. All the others leave it out. In our tests on four compounds of Pb, formation energies lay 0.12 eV per atom below measured enthalpies on average without the coupling, and 0.03 below with it.", "The hull is built from a list of measured and predicted phases of these elements, in the same method. Most of those were relaxed by a learned potential and then loosely by DFT, which in a few left the potential's cell as it was.", "In our tests the cohesive energies of 22 transition metals missed by 0.4 eV per atom on average, and a compound carries its elements' errors in proportion.", "Without spin–orbit coupling, which lowers free atoms of Tl, Pb, Bi and Po, the cohesive energy is too high.", "The states at the Fermi level are averaged over about 0.1 eV.", "Our list of phases has no other structure of this formula, so none was compared."], "structure": {"cell": {"a": 3.806, "c": 26.287}, "sites": [["Bi", "4e", 0, 0, 0.4088], ["Cu", "4d", 0, 0.5, 0.25], ["Sc", "2a", 0, 0, 0], ["O", "8g", 0, 0.5, 0.0482], ["Te", "4e", 0, 0, 0.1833]], "relaxed_in": "r²SCAN+rVV10", "before_relaxation": {"source": "a calculated one from the Alexandria database", "space_group": "I4/mmm", "cell": {"a": 3.853, "c": 26.61}, "sites": [["Bi", "4e", 0, 0, 0.4086], ["Cu", "4d", 0, 0.5, 0.25], ["Sc", "2a", 0, 0, 0], ["O", "8g", 0, 0.5, 0.0481], ["Te", "4e", 0, 0, 0.1832]]}}, "values": {"formation_energy_eV_per_atom": -1.43, "energy_above_hull_meV_per_atom": 25, "cohesive_energy_eV_per_atom": 4.52, "band_gap_eV": 0.0, "states_at_fermi_level_per_eV_per_atom": 0.16, "unenhanced_sommerfeld_coefficient_mJ_per_K2_per_mol_of_atoms": 0.37, "density_g_per_cm3": 7.93, "volume_Å3_per_atom": 17.31, "magnetic_order": "none", "formation_energy_with_spin_orbit_eV_per_atom": -1.356, "band_gap_with_spin_orbit_eV": 0.0, "states_at_fermi_level_with_spin_orbit_per_eV_per_atom": 0.15, "dimensions_of_bonding": 3, "is_polar": false, "nearest_neighbours_Å": {"Bi–O": 2.21, "Sc–O": 2.29, "Cu–Te": 2.59}, "neighbours": {"Bi": "4 O at 2.21 Å, 4 Sc at 3.60 Å and 4 Te at 3.62 Å", "Cu": "4 Te at 2.59 Å and 4 Cu at 2.69 Å [CuTe₄ tetrahedron, angles 95 to 117°]", "Sc": "8 O at 2.29 Å [ScO₈ cube]", "O": "2 Bi at 2.21 Å and 2 Sc at 2.29 Å", "Te": "4 Cu at 2.59 Å and 4 Bi at 3.62 Å"}, "shortest_distances_of_other_pairs_Å": {"Bi–Bi": 3.81, "Sc–Sc": 3.81}, "lowest_mixture_of_other_formulas": [{"formula": "Bi2O2Te", "space_group": "I4/mmm", "share_of_atoms": 0.455, "formation_energy_eV_per_atom": -1.018, "structure_is_from": "the Materials Project"}, {"formula": "Sc6TeO12", "space_group": "R-3", "share_of_atoms": 0.288, "formation_energy_eV_per_atom": -3.397, "structure_is_by_analogy": true}, {"formula": "Cu7Te4", "space_group": "P-3m1", "share_of_atoms": 0.208, "formation_energy_eV_per_atom": -0.071, "structure_is_from": "OQMD"}, {"formula": "Cu", "share_of_atoms": 0.049}], "energy_above_that_mixture_meV_per_atom": 25}, "notes_on_the_results": {"notes": ["Through its 4 O and 4 Te, Bi shares faces with 4 Bi, edges with 4 Cu and 4 Sc, and corners with 4 Bi and 8 Cu. Through its 4 Te, Cu shares edges with 4 Bi and 4 Cu, and corners with 8 Bi and 4 Cu (Cu–Te–Cu 95°). Through its 8 O, Sc shares edges with 8 Bi and 4 Sc.", "The strongest bonds, judged by their lengths, form layers, but the longer bonds between those, of which the shortest is Bi–Te at 3.62 Å, add up to enough for the network to count as three-dimensional. They wouldn't if all were about 0.1 Å longer, so calling it three-dimensional says little about how firmly the layers hold.", "The formation energy is relative to rhombohedral Bi, fcc Cu, hcp Sc (ferromagnetic in r²SCAN+rVV10, unlike the real metal; the moments lower that metal by about 40 meV per Sc atom), O₂ molecules and trigonal Te.", "No lower state came from starting with parallel spins.", "Its Fermi level lies about 0.6 eV below a gap of about 0.4 eV, with 1 hole between them for every 11 atoms."]}, "run_times": {"relaxation_and_ground_state": ["The learned potential PET-MAD, first guess at the structure, which DFT may not use (11 atoms): 11 s on 4 vCPUs (AMD EPYC).", "r²SCAN+rVV10 single point, 4 runs (11 atoms): from 9 s (49 k-points, spin-polarised) to 16 s (243 k-points, spin-polarised, light settings) on 4 vCPUs (AMD EPYC), summing to 52 s.", "r²SCAN+rVV10 relaxation, 2 runs (11 atoms): 11 s (200 k-points, 7 steps) and 13 s (484 k-points, 5 steps) on 16 vCPUs (AMD EPYC).", "r²SCAN+rVV10 single point with band energies (11 atoms, 256 k-points, bands at 119 k-points): 12 s on 16 vCPUs (AMD EPYC).", "r²SCAN+rVV10 single point with density of states (11 atoms, 144 k-points, 1,152-point k-mesh for the density of states): 9 s on 16 vCPUs (AMD EPYC).", "r²SCAN+rVV10+SOC single point with density of states (11 atoms, 144 k-points, 1,152-point k-mesh for the density of states): 22 s on 16 vCPUs (AMD EPYC).", "Together these used 22 vCPU-minutes."]}}